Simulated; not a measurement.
{"formula": "AgMnP2Se6", "space_group": "C2", "property": "band gap", "method": {"name": "HSE06, without phonons or spin–orbit coupling", "program": "dft", "known_error": "In our tests HSE06 and r²SCAN disagreed on which magnets are half-metals, as on Co₂MnSi and Co₂FeSi, and we have no test of one spin's gap against measurement."}, "notes": ["HSE06 exaggerates a metal's splitting of the spins, and can make a half-metal of one that really has no such gap, or no moments.", "The calculation keeps the crystal's symmetry, so it could miss a gap that needs orbitals or charges to order, or atoms to pair.", "The remaining notes are on the crystal's structure and ground state.", "Without a U, r²SCAN+rVV10 can turn an insulating sulfide or selenide with moments into a metal, as r²SCAN did GaV₄S₈ in our tests, though most such metals had no gap in HSE06 either.", "r²SCAN+rVV10 can give a metal moments that are too large, or that the real one lacks, and can choose the wrong order."], "structure": {"cell": {"a": 6.338, "b": 11.036, "c": 7.018, "beta": 106.5}, "sites": [["Ag", "2a", 0, 0, 0], ["Mn", "2a", 0, 0.3327, 0], ["P", "4c", 0.0527, 0.6657, 0.1658], ["Se", "4c", 0.2269, 0.4946, 0.2576], ["Se", "4c", 0.2347, 0.3254, 0.7474], ["Se", "4c", 0.2491, 0.1791, 0.2548]], "relaxed_in": "r²SCAN+rVV10", "starting_structure": "a calculated one, made by putting other elements into a structure from the Materials Project or the Crystallography Open Database and relaxing it with the learned potential PET-OMat"}, "values": {"band_gap_eV": 0.0, "gap_of_one_spin_eV": 2.44}, "ground_state": {"method": "r²SCAN+rVV10", "program": "dft", "energy_above_hull_meV_per_atom": 0, "band_gap_eV": 0.0, "magnetic_order": "ferromagnetic"}, "notes_on_the_results": {"notes": ["It is a half-metal in HSE06: the minority spin has a gap of 2.44 eV, with the Fermi level about 0.3 eV above the gap's lower edge.", "In r²SCAN+rVV10 it is a half-metal too."]}, "run_times": {"this_property": ["HSE06 single point with band energies, 2 runs (10 atoms, 80 k-points, bands at 9 k-points, spin-polarised): 1.7 to 2.0 min each on 16 vCPUs (AMD EPYC).", "PBEsol+U single point, 2 runs (10 atoms, 18 k-points, spin-polarised): 10 to 12 s each on 4 vCPUs (AMD EPYC).", "PBEsol+U search for the lowest filling of the orbitals (10 atoms, 18 k-points, spin-polarised, light settings): 13 s on 4 vCPUs (AMD EPYC).", "Together these used 61 vCPU-minutes."]}}